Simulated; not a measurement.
{"formula": "K2CdO2", "space_group": "Pbcn", "property": "point defect", "of": {"defect": "Cd on K's site"}, "method": {"name": "HSE06 supercell at one k-point, with the atoms held where r²SCAN left them after a search in PBEsol, and corrected for its size", "program": "VASP 6.6.1, with our DFT code for the band gap and the permittivities, and pydefect 0.10.1 for the correction"}, "notes": ["Charges from +1 to −1 were calculated, in a supercell of 80 atoms whose images lie 12.3 Å apart. There, at one mean-value k-point, away from Γ, VASP relaxed eleven defect structures with PBEsol, and then, with r²SCAN, the best at each charge that the defect held. A relaxation stops, often at its first step in the second functional, once it is predicted to gain under 4 meV more in the first or 8 meV in the second, and that gain is counted. One that runs out of steps may have up to 50 meV left. The size correction (after Kumagai and Oba) uses a static permittivity of 8.4 to 11.5 by axis.", "Only the nearest neighbours are listed, so longer bonds may be left out.", "The remaining notes are on the crystal's structure and ground state.", "The gap of an oxide of Zn, Cd, In or tetravalent Sn in r²SCAN is often half the real one."], "caution": "Some of these results are doubtful; see the notes after them.", "structure": {"cell": {"a": 9.974, "b": 6.173, "c": 6.196}, "sites": [["K", "8d", 0.1554, 0.102, 0.1087], ["Cd", "4c", 0, 0.5388, 0.25], ["O", "8d", 0.0992, 0.3003, 0.4794]], "relaxed_in": "r²SCAN", "starting_structure": "a measured one from the Crystallography Open Database"}, "values": {"host_band_gap_eV": 2.73, "stable_charges": [1, -1], "further_charges_may_be_stable": true, "transition_levels": [{"charges": "+1/-1", "above_valence_band_eV": 2.65, "below_conduction_band_eV": 0.08}]}, "ground_state": {"method": "r²SCAN", "program": "our DFT code", "energy_above_hull_meV_per_atom": 0, "magnetic_order": "none"}, "notes_on_the_results": {"notes": ["VASP then ran HSE06 on two of the defect's structures and on the perfect cell, with the atoms held. Those are the states that were stable in r²SCAN or might become so, and the hybrid hasn't tested any other charge. The valence-band top is the perfect cell's highest level, moved by r²SCAN's step from its k-point to the true top, and the gap of 2.7 eV is HSE06's by our DFT code.", "As the Fermi level rises through the gap, the defect's charge goes from +1 to −1. (+1/−1) lies 2.65 eV above the valence-band top and 0.08 eV below the conduction-band bottom. It takes more than one electron at once, but there the charge 0 lies 0.02 eV higher by a hydrogen-like estimate, so near that a negative U isn't shown.", "Counting from the valence-band top, the study from r²SCAN's energies, in the same gap, has (+1/−1) at 2.58 eV.", "At a charge of +1, it has 4 O at 2.23 to 2.34 Å, where K had 4 O at 2.65 to 2.87 Å. At a charge of −1, it has 3 O at 2.39 to 2.91 Å, where K had 4 O at 2.65 to 2.87 Å (of which 1 O is now 3.42 Å away).", "The level (+1/−1) lies so near the conduction-band bottom that the charge −1 may not be stable. HSE06 often makes so wide a gap too narrow, by a few tenths of an eV or, in the widest, by over 2 eV, so levels may lie further from one edge or both than is given, and one just inside the true gap may be missed.", "The remaining notes are on the crystal's structure and ground state.", "Learned potentials relaxed some other structures of this formula and put them higher, and DFT didn't calculate them, so one may still be lower."], "on_the_method": {"known_error": "This sort of defect wasn't checked systematically, but donors' levels deeper than 0.1 eV were 0.3 eV from measured ones on average, and anion vacancies' 0.5 eV."}}, "run_times": {"this_property": ["Our DFT code, r²SCAN single point (20 atoms, 24 k-points): 21 s on 4 vCPUs (Intel Xeon).", "Our DFT code, HSE06 single point (20 atoms, 24 k-points): 69 s on 16 vCPUs (AMD EPYC).", "Our DFT code, r²SCAN single point with band energies (20 atoms, 75 k-points, bands at 4 k-points): 37 s on 4 vCPUs (Intel Xeon).", "Our DFT code, r²SCAN DFPT Γ-point phonons, permittivity and Born charges with their ground state (20 atoms, 36 k-points, further k-points of its own for the field's response): 97 s on 16 vCPUs (AMD EPYC).", "pydefect, finite-size charge corrections, 12 runs: 2 s each on 4 vCPUs (AMD EPYC), summing to 24 s.", "Its runs, timed or not, include those on the perfect crystal, and the semilocal search for the defect's structures."]}}